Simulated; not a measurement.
{"formula": "PuO2", "space_group": "Fm-3m", "property": "relaxed structure and formation energy", "method": {"name": "r²SCAN", "program": "dft", "known_error": "On compounds of Pa to Cm in our tests, with or without rVV10, it missed over 50 measured formation enthalpies by 0.07 to 0.08 eV per atom and 147 volumes by 2.2% on average."}, "notes": ["A learned potential took the relaxation's first steps, and DFT finished it. No distortion of lower symmetry was looked for, except any that an order of spins or orbitals brings, so the crystal may be unstable against one.", "The values with spin–orbit coupling rest on a further run, with no atom moved and the spins started along c. All the others leave it out. With Pa to Cm we haven't tested the coupling's effect on the formation energy against measurement, and it can differ much between functionals and between programs.", "The hull is built from a list of measured and predicted phases of these elements, in the same method. Most of those were relaxed by a learned potential and then loosely by DFT, which in a few left the potential's cell as it was.", "In our tests the cohesive energies of Th to Cm missed by up to 1 eV per atom.", "The density takes Pu's mass number as 244.", "A partly filled 5f shell has several states in r²SCAN, and a calculation can end in one that is up to 0.1 eV per atom above the lowest, with another gap and another ranking of the magnetic orders.", "The moments on plutonium are the spins alone, without the orbital moment, which opposes the spin and is usually as large or larger. The real moments on plutonium, and their order, may be quite different, or they may vanish.", "Plutonium has no stable isotope, so this crystal is radioactive.", "Its gap is called direct or indirect in the zone of the magnetic cell, which is twice as large as the crystal's primitive cell and folds its bands. r²SCAN puts the filled 5f levels of plutonium too high and the empty ones too low, so the real gap may be much wider than r²SCAN's, as it was by 1.5 to 2 eV in our tests of three dioxides.", "With spin–orbit coupling a gap in r²SCAN is usually too narrow, so it needn't be nearer the real one than the gap without.", "r²SCAN can choose the wrong magnetic order, or give one to a crystal that really has none."], "caution": "Some of these results are doubtful; see the notes after them.", "structure": {"cell": {"a": 5.403}, "sites": [["Pu", "4a", 0, 0, 0], ["O", "8c", 0.25, 0.25, 0.25]], "relaxed_in": "r²SCAN", "before_relaxation": {"source": "a measured one from the Crystallography Open Database", "space_group": "Fm-3m", "cell": {"a": 5.396}, "sites": [["Pu", "4a", 0, 0, 0], ["O", "8c", 0.25, 0.25, 0.25]]}}, "values": {"formation_energy_eV_per_atom": -3.581, "energy_above_hull_meV_per_atom": 0, "cohesive_energy_eV_per_atom": 6.55, "band_gap_eV": 1.28, "gap_is_direct": false, "least_direct_gap_eV": 1.38, "density_g_per_cm3": 11.62, "volume_Å3_per_atom": 13.15, "magnetic_order": "antiferromagnetic", "kind_of_order_is_decided_in_this_method": true, "net_moment_μB_per_formula_unit": 0.0, "formation_energy_with_spin_orbit_eV_per_atom": -3.619, "band_gap_with_spin_orbit_eV": 1.04, "dimensions_of_bonding": 3, "is_polar": false, "nearest_neighbours_Å": {"Pu–O": 2.34}, "neighbours": {"Pu": "8 O at 2.34 Å [PuO₈ cube]", "O": "4 Pu at 2.34 Å"}, "shortest_distances_of_other_pairs_Å": {"Pu–Pu": 3.82}, "lowest_mixture_of_other_formulas": [{"formula": "Pu13O24", "space_group": "P1", "share_of_atoms": 0.726, "formation_energy_eV_per_atom": -3.567, "structure_is_by_analogy": true}, {"formula": "Pu2O5", "space_group": "C2/c", "share_of_atoms": 0.275, "formation_energy_eV_per_atom": -3.042, "structure_is_by_analogy": true}], "energy_above_that_mixture_meV_per_atom": -158}, "measured": ["Measured at an unlisted temperature: a = 5.396 Å (Wyckoff, Crystal Structures, volume 1, 1963; COD 9009036). The relaxed volume is 0.4% larger.", "The measured enthalpy of formation is −3.648 eV per atom, at 298 K, by calorimetry, taken here to be of the form with space group Fm-3m (quoted by Guéneau et al., Journal of Nuclear Materials, 2008).", "The measured optical gap is 2.8 ± 0.1 eV, from a fit that assumes a direct gap, at room temperature, by optical absorption, on an epitaxial film, taken here to be of the form with space group Fm-3m (McCleskey et al., Journal of Applied Physics, 2013).", "Measurements find no magnetic order, from 4 to 1,000 K, by neutron scattering and NMR (quoted by Chen and Kaltsoyannis, The Journal of Physical Chemistry C, 2022).", "The measured bulk modulus is 225 GPa, at room temperature, from the speeds of sound (quoted by Calabrese, International Conference Nuclear Energy for New Europe, 2022).", "Another published value of the bulk modulus is 178 GPa (quoted by Lu et al., arXiv:1208.3746, 2012).", "The measured isotropic shear modulus is 95 GPa, at room temperature, from the speeds of sound (quoted by Calabrese, International Conference Nuclear Energy for New Europe, 2022).", "The measured isotropic Young's modulus is 249 GPa, at room temperature, from the speeds of sound (quoted by Calabrese, International Conference Nuclear Energy for New Europe, 2022).", "The measured isotropic Poisson's ratio is 0.319, at room temperature, from the speeds of sound (quoted by Calabrese, International Conference Nuclear Energy for New Europe, 2022).", "The measured melting point is 3050 ± 59 K, by laser heating and pyrometry (Böhler et al., Journal of Nuclear Materials, 2014).", "The measured standard entropy is 22.04 J/(K·mol of atoms), at 298 K (assessed by Konings et al., Journal of Physical and Chemical Reference Data, 2014).", "The measured highest Raman-active phonon that isn't an LO mode is 478 cm⁻¹, at 298 K, by Raman spectroscopy, on a polycrystal (Naji et al., arXiv:1603.03256, 2016).", "A measured enthalpy of formation is usually for about 298 K, and from the elements in their standard states. It includes zero-point motion and the heat that the compound and its elements take up from 0 K, which a calculated formation energy leaves out.", "Measured: cohesive energy 6.59 eV per atom (cubic, atomization enthalpy at 298 K, thermochemical cycle).", "Measured: density 11.5 g/cm³.", "Measured: density 11.46 g/cm³ (298 K).", "Measured: density 11.5 g/cm³ (theoretical density).", "Measured: formation enthalpy -1058 kJ/mol (cubic, 298 K).", "Measured: formation enthalpy -1050 kJ/mol (298 K).", "Measured: formation enthalpy -1058.1 kJ/mol.", "Measured: volume 13.09 Å³/atom (diffraction)."], "notes_on_the_results": {"notes": ["Through its 8 O, Pu shares edges with 12 Pu.", "The formation energy is relative to distorted δ-Pu (not its usual form, antiferromagnetic in r²SCAN, unlike the real metal) and O₂ molecules.", "Learned potentials relaxed some other structures of this formula and put them higher, and DFT didn't calculate them. The nearest is in space group P4_2/mnm, and is estimated to lie about 180 meV per atom higher.", "The relaxed crystal is itself among the listed phases, one from the Materials Project, and the Materials Project or the COD lists a sample in its space group.", "The starting structure's symmetry leaves electrons in a partly filled degenerate level, so strains that split it were tried too, and led to this state.", "Spin–orbit coupling, which the search of orders leaves out, splits an f shell's levels by itself, so the real crystal may gain nothing by distorting.", "A distortion to a lower symmetry strains the crystal by up to 0.9% and shifts atoms by up to 0.03 Å, which is averaged out in the structure that is given. Before that averaging, Pu has 8 O (6 at 2.32 and 2 at 2.39 Å).", "A run with spin–orbit coupling can settle in several states, so it was started both afresh and from the saved density of a run without the coupling. The start from the density gives the values with the coupling, since it ended 62 meV per Pu atom below the fresh start, which had a gap of 0.59 eV. These starts can't rule out a still lower state. Each run that read the density was on the DFT code, and its time includes a repeat of the run that saved it."]}, "run_times": {"relaxation_and_ground_state": ["r²SCAN single point, 25 runs (spin-polarised): from 3 s (3 atoms, 6×6×6 k-mesh) to 3.2 min (6 atoms, 256 k-points, light settings) on 4 vCPUs, summing to 13 min.", "r²SCAN relaxation, 5 runs (spin-polarised): from 23 s (3 atoms, 1,024 k-points, 5 steps) to 1.7 min (6 atoms, 108 k-points, 14 steps) on 4 vCPUs (Intel Xeon), summing to 5.1 min.", "r²SCAN relaxation (3 atoms, 5,488 k-points, spin-polarised, 4 steps): 11 s on 16 vCPUs (Intel Xeon Platinum 8488C).", "r²SCAN single point with band energies, 4 runs (6 atoms, spin-polarised): from 7 s (500 k-points, bands at 15 k-points) to 39 s (500 k-points, bands at 100 k-points) on 4 vCPUs, summing to 63 s.", "r²SCAN+SOC single point with band energies, 3 runs (6 atoms, 108 k-points): from 82 s (bands at 10 k-points) to 7.2 min (with a search for the band edges over many further k-points) on 4 vCPUs, summing to 10 min.", "r²SCAN+SOC single point with band energies (6 atoms, 108 k-points, with a search for the band edges over many further k-points): 7.7 min on 16 vCPUs (Intel Xeon).", "Together these used 4.0 vCPU-hours."]}}